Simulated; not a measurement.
{"material": "amorphous Al₁O₁.₀₉N₀.₂₇ on Si₃Ge", "family": "amorphous insulators on silicon, germanium and other cubic channels", "design": {"channel": "Si3Ge", "host": "Al", "guest": null, "share": 0.3, "nitrogen": 0.2}, "what": "one periodic stack of amorphous Al₁O₁.₀₉N₀.₂₇ and Si₃Ge(001), with two interfaces", "formula": "Al62Ge24N20O79Si64", "method": "A stack is periodic, with two abrupt interfaces on Si₃Ge(001), and has no native oxide, interlayer, hydrogen or fixed charge. The insulator has just enough extra anions to take the electrons of the faces' cut bonds. The channel is an unstrained, ordered cell of eight atoms, and not a random alloy. The insulator was melted and quenched between the faces by the learned potential PET-MAD, with every mass set to 25 u, under restraints that keep the channel whole, its back bonds free of anions, the anions apart and the film unpolarised. Then r²SCAN relaxed it for up to about eight steps at one k-point, with the channel's inner planes held, and lined up the two sides by the potentials at their atoms. The insulator's edges are medians over 6 cells of the glass alone, which PET-MAD quenched and r²SCAN relaxed. They are from PBE0 with 1/ε∞ of exact exchange, in one snapshot of PET-MAD's zero-point and 300 K vibrations. The channel's edges are HSE06's at r²SCAN's lattice, with the valence edge raised as spin–orbit coupling raises r²SCAN's. The code is our DFT code, but for the channel's lattice and spin–orbit shift and the glass's ε∞, which are VASP's.", "check_against_measurements": {"summary": "This method failed its check, against internal photoemission from one group on 12 channels and photoemission from seven groups on silicon. Between channels, a change in the insulator's conduction edge over the channel's valence edge was 0.68 eV off (root mean square), where 0.5 was allowed and predicting no change gives 0.70. A change of insulator was 0.69 eV off for electrons, against 0.64, and 0.87 for holes, against 0.92. Without silica, both were about twice as far off as predicting no change. Against internal photoemission, the conduction edges of insulators other than silica lay 0.5 eV too low on silicon, on average, and 0.5 eV too high on germanium. Barriers for holes were 0.7 eV too high on average, and Al₂O₃'s and HfO₂'s on silicon 0.9 to 2.3 eV too high. Nine of the alloy channels weren't compared, SiGe among them. The channel's gap, which the barrier for electrons subtracts, is unchecked, as are the density, the permittivity and the bonds.", "properties": {}}, "caveats": ["The potential feels no long-range field, and it sets where the ions near the interface end up, and so the interface's dipole. Melting eight pairs again in r²SCAN moved their mean barriers by up to 0.7 eV, and the standard errors leave that out.", "A stack has a gap if r²SCAN gives it over 0.3 eV at its one k-point. The others are averaged in, and the mean is unsound if they are the majority.", "By our own rule, a cell is partly crystallised if its cations' strongest Bragg peak is over half a perfect crystal's. Glassy ones have 0.15 to 0.4 of it, and some lie between.", "The hybrid's gaps of these glasses can miss those of real films by about 2 eV either way. Silica's is 9.9 eV against a measured 8.9 (Afanas'ev and Stesmans, 2000)."], "against_photoemission": "This very pair wasn't compared. In the check's Al₂O₃ on Si, the insulator's conduction edge over the channel's valence edge is 1.37 eV below the median of 4 series of measurements (whose values span 0.6 eV), and the barrier for holes is 1.87 eV above the median of 6 series of measurements (whose values span 1.0 eV). Nitrogen moves the valence edge, and this design may miss by another amount.", "this_stack": {"electron_barrier_ev": null, "hole_barrier_ev": null, "r2scan_gap_at_one_k_point_ev": 0.35}, "mean_of_all_stacks": {"electron_barrier_ev": null, "hole_barrier_ev": null, "percent_with_a_gap": 70.0}, "partly_crystallised": false, "strongest_bragg_peak_of_the_cations": 0.226, "mean_atom_of_the_channel_faces": {"bonds_to_insulator_anions": 1.938, "bonds_to_insulator_cations": 0.188, "bonds_along_the_face": 0.0, "share_with_under_four_bonds": 0.125}, "largest_force_left_ev_angstrom": 0.07, "quench_ps": 13.8, "structure_from_learned_potential": {"lattice_angstrom": [[10.99, 0.0, 0.0], [0.0, 10.99, 0.0], [0.0, 0.0, 31.364]], "sites_fractional": [["Si", 0.9792, 0.9786, 0.4376], ["Si", 0.2738, 0.2623, 0.4399], ["Si", 0.9865, 0.4863, 0.4287], ["Si", 0.2851, 0.7924, 0.4413], ["Si", 0.4629, 0.9531, 0.4392], ["Si", 0.7847, 0.2773, 0.44], ["Si", 0.4769, 0.4808, 0.4439], ["Si", 0.7731, 0.7769, 0.441], ["Ge", 0.1287, 0.3622, 0.3925], ["Si", 0.3832, 0.1208, 0.3965], ["Ge", 0.1297, 0.8749, 0.3952], ["Si", 0.3793, 0.6325, 0.3985], ["Ge", 0.6251, 0.3738, 0.3983], ["Si", 0.8806, 0.1308, 0.3949], ["Ge", 0.6228, 0.8705, 0.3957], ["Si", 0.8722, 0.6339, 0.3925], ["Si", 0.001, 0.2457, 0.3487], ["Ge", 0.2521, 0.0054, 0.3507], ["Si", 0.0027, 0.7511, 0.3501], ["Ge", 0.2531, 0.5042, 0.3523], ["Si", 0.5035, 0.2483, 0.3518], ["Ge", 0.7495, 0.0036, 0.3519], ["Si", 0.5009, 0.7464, 0.3507], ["Ge", 0.7464, 0.5019, 0.3512], ["Si", 0.1236, 0.1264, 0.3066], ["Si", 0.3764, 0.3736, 0.3066], ["Si", 0.1236, 0.6264, 0.3066], ["Si", 0.3764, 0.8736, 0.3066], ["Si", 0.6236, 0.1264, 0.3066], ["Si", 0.8764, 0.3736, 0.3066], ["Si", 0.6236, 0.6264, 0.3066], ["Si", 0.8764, 0.8736, 0.3066], ["Si", 0.9986, 0.0014, 0.2638], ["Si", 0.2514, 0.2486, 0.2638], ["Si", 0.9986, 0.5014, 0.2638], ["Si", 0.2514, 0.7486, 0.2638], ["Si", 0.4986, 0.0014, 0.2638], ["Si", 0.7514, 0.2486, 0.2638], ["Si", 0.4986, 0.5014, 0.2638], ["Si", 0.7514, 0.7486, 0.2638], ["Ge", 0.1236, 0.3736, 0.22], ["Si", 0.3764, 0.1264, 0.22], ["Ge", 0.1236, 0.8736, 0.22], ["Si", 0.3764, 0.6264, 0.22], ["Ge", 0.6236, 0.3736, 0.22], ["Si", 0.8764, 0.1264, 0.22], ["Ge", 0.6236, 0.8736, 0.22], ["Si", 0.8764, 0.6264, 0.22], ["Si", 0.9986, 0.2486, 0.1752], ["Ge", 0.2514, 0.0014, 0.1752], ["Si", 0.9986, 0.7486, 0.1752], ["Ge", 0.2514, 0.5014, 0.1752], ["Si", 0.4986, 0.2486, 0.1752], ["Ge", 0.7514, 0.0014, 0.1752], ["Si", 0.4986, 0.7486, 0.1752], ["Ge", 0.7514, 0.5014, 0.1752], ["Si", 0.1236, 0.1264, 0.1314], ["Si", 0.3764, 0.3736, 0.1314], ["Si", 0.1236, 0.6264, 0.1314], ["Si", 0.3764, 0.8736, 0.1314], ["Si", 0.6236, 0.1264, 0.1314], ["Si", 0.8764, 0.3736, 0.1314], ["Si", 0.6236, 0.6264, 0.1314], ["Si", 0.8764, 0.8736, 0.1314], ["Si", 0.0002, 0.998, 0.089], ["Si", 0.2518, 0.2489, 0.0867], ["Si", 0.9951, 0.5093, 0.0865], ["Si", 0.2482, 0.7488, 0.0874], ["Si", 0.4965, 0.0059, 0.0869], ["Si", 0.7438, 0.2551, 0.0903], ["Si", 0.4921, 0.5077, 0.0883], ["Si", 0.7499, 0.7511, 0.0884], ["Ge", 0.1152, 0.3725, 0.0454], ["Si", 0.3798, 0.1318, 0.0394], ["Ge", 0.1168, 0.8668, 0.043], ["Si", 0.3737, 0.6343, 0.0413], ["Ge", 0.6162, 0.378, 0.0465], ["Si", 0.8722, 0.1304, 0.0513], ["Ge", 0.6156, 0.8684, 0.0453], ["Si", 0.8805, 0.6465, 0.041], ["Si", 0.9964, 0.2353, 0.0053], ["Ge", 0.2639, 0.9786, 0.0004], ["Si", 0.9806, 0.7837, 0.988], ["Ge", 0.2521, 0.489, 0.9999], ["Si", 0.4771, 0.2881, 0.997], ["Ge", 0.7362, 0.0168, 0.0081], ["Si", 0.4963, 0.7549, 0.9948], ["Ge", 0.7341, 0.5228, 0.0052], ["Al", 0.8163, 0.2014, 0.5354], ["N", 0.0121, 0.8823, 0.7549], ["Al", 0.3742, 0.2221, 0.757], ["Al", 0.0532, 0.0195, 0.9449], ["O", 0.0808, 0.1297, 0.9855], ["Al", 0.6398, 0.6465, 0.9325], ["Al", 0.7269, 0.9672, 0.6776], ["O", 0.3559, 0.7706, 0.6658], ["Al", 0.641, 0.5122, 0.6002], ["Al", 0.3043, 0.1301, 0.6676], ["N", 0.985, 0.6114, 0.7857], ["Al", 0.3056, 0.7256, 0.5358], ["Al", 0.7783, 0.7176, 0.8597], ["O", 0.4102, 0.0437, 0.5582], ["Al", 0.1003, 0.2649, 0.7148], ["O", 0.752, 0.0241, 0.8832], ["O", 0.196, 0.381, 0.6109], ["O", 0.5967, 0.3348, 0.7027], ["O", 0.7861, 0.0111, 0.7236], ["O", 0.9757, 0.5274, 0.5293], ["Al", 0.9212, 0.0311, 0.7494], ["O", 0.1999, 0.7653, 0.8139], ["O", 0.368, 0.3777, 0.4495], ["N", 0.5066, 0.1509, 0.8759], ["Al", 0.3371, 0.1884, 0.5317], ["N", 0.8856, 0.3913, 0.4553], ["Al", 0.9391, 0.909, 0.613], ["O", 0.6186, 0.0823, 0.6533], ["Al", 0.4886, 0.0167, 0.8409], ["Al", 0.8839, 0.6362, 0.5605], ["O", 0.5776, 0.6351, 0.6325], ["O", 0.408, 0.2436, 0.6404], ["O", 0.2586, 0.7422, 0.9037], ["O", 0.1595, 0.2029, 0.6668], ["Al", 0.9299, 0.2395, 0.794], ["N", 0.9276, 0.6594, 0.6974], ["N", 0.2336, 0.1913, 0.4847], ["O", 0.3434, 0.3414, 0.5516], ["O", 0.3751, 0.4155, 0.872], ["O", 0.2132, 0.5122, 0.9432], ["Al", 0.5203, 0.4688, 0.7349], ["Al", 0.1633, 0.8986, 0.7836], ["Al", 0.5489, 0.5813, 0.8382], ["Al", 0.2238, 0.4319, 0.8938], ["N", 0.1815, 0.1377, 0.5685], ["N", 0.9215, 0.9084, 0.9615], ["Al", 0.3737, 0.3702, 0.6061], ["O", 0.3632, 0.3766, 0.9879], ["Al", 0.7326, 0.4214, 0.6922], ["Al", 0.3767, 0.2495, 0.8701], ["O", 0.6221, 0.6458, 0.9908], ["Al", 0.4325, 0.6328, 0.6554], ["Al", 0.9223, 0.3905, 0.512], ["Al", 0.6751, 0.0313, 0.6024], ["O", 0.3289, 0.2734, 0.8134], ["Al", 0.9497, 0.4825, 0.8442], ["N", 0.7429, 0.4931, 0.9478], ["O", 0.2416, 0.5155, 0.7862], ["O", 0.7394, 0.4291, 0.6357], ["O", 0.6612, 0.556, 0.7148], ["Al", 0.53, 0.2022, 0.6771], ["O", 0.7323, 0.7714, 0.9109], ["O", 0.962, 0.2707, 0.6169], ["O", 0.8719, 0.4071, 0.7143], ["Al", 0.9689, 0.5204, 0.7337], ["O", 0.0813, 0.5603, 0.4579], ["O", 0.6995, 0.7139, 0.4792], ["Al", 0.4608, 0.8861, 0.5626], ["Al", 0.1349, 0.6157, 0.8113], ["Al", 0.3639, 0.458, 0.816], ["O", 0.9119, 0.3115, 0.9738], ["Al", 0.3406, 0.7562, 0.7228], ["Al", 0.6883, 0.7509, 0.6115], ["O", 0.0063, 0.0962, 0.9008], ["O", 0.1818, 0.0216, 0.8154], ["N", 0.5251, 0.5113, 0.4945], ["O", 0.4728, 0.7464, 0.5323], ["O", 0.2775, 0.8991, 0.7417], ["Al", 0.8515, 0.3703, 0.9275], ["O", 0.1462, 0.6541, 0.6309], ["O", 0.9734, 0.2356, 0.5218], ["O", 0.9852, 0.7418, 0.531], ["O", 0.1114, 0.4302, 0.7188], ["Al", 0.3247, 0.762, 0.8511], ["O", 0.3567, 0.5275, 0.624], ["N", 0.1209, 0.5447, 0.8653], ["Al", 0.2688, 0.0063, 0.5852], ["O", 0.8865, 0.3832, 0.8056], ["N", 0.4215, 0.1181, 0.7108], ["Al", 0.2033, 0.5364, 0.6005], ["O", 0.853, 0.8359, 0.8303], ["Al", 0.486, 0.3833, 0.5288], ["Al", 0.2534, 0.5088, 0.7302], ["Al", 0.1411, 0.641, 0.9156], ["Al", 0.9099, 0.7634, 0.7814], ["O", 0.7282, 0.2855, 0.903], ["O", 0.6047, 0.8866, 0.5911], ["N", 0.2962, 0.8386, 0.5796], ["O", 0.4975, 0.7392, 0.9408], ["O", 0.4268, 0.0762, 0.7906], ["N", 0.2221, 0.7519, 0.4876], ["Al", 0.6027, 0.6483, 0.5162], ["Al", 0.0575, 0.2303, 0.8818], ["N", 0.7416, 0.196, 0.4828], ["Al", 0.9566, 0.8916, 0.5145], ["Al", 0.2214, 0.8164, 0.6341], ["O", 0.8109, 0.3589, 0.5547], ["Al", 0.4175, 0.9818, 0.7461], ["O", 0.3968, 0.6256, 0.8351], ["Al", 0.193, 0.1709, 0.804], ["N", 0.8766, 0.8792, 0.4611], ["Al", 0.9836, 0.6741, 0.6403], ["O", 0.6915, 0.1127, 0.5562], ["O", 0.4095, 0.591, 0.7131], ["O", 0.0651, 0.2377, 0.8253], ["Al", 0.8768, 0.396, 0.6066], ["Al", 0.6464, 0.1411, 0.9095], ["O", 0.6307, 0.9537, 0.8118], ["Al", 0.1023, 0.1416, 0.5153], ["N", 0.4147, 0.8905, 0.8678], ["O", 0.8447, 0.5812, 0.8661], ["O", 0.939, 0.5456, 0.6077], ["N", 0.0546, 0.849, 0.6521], ["O", 0.5338, 0.9926, 0.484], ["O", 0.378, 0.379, 0.7358], ["O", 0.9449, 0.9716, 0.5619], ["O", 0.4923, 0.8307, 0.7487], ["O", 0.8625, 0.7595, 0.607], ["O", 0.7005, 0.8056, 0.67], ["O", 0.386, 0.8725, 0.9821], ["Al", 0.7778, 0.9259, 0.9281], ["O", 0.9694, 0.3654, 0.8901], ["O", 0.2108, 0.9668, 0.9458], ["Al", 0.7804, 0.9863, 0.831], ["O", 0.2141, 0.5943, 0.5483], ["O", 0.5201, 0.4741, 0.7943], ["O", 0.0426, 0.0118, 0.4861], ["O", 0.5847, 0.5356, 0.8909], ["O", 0.4928, 0.2298, 0.5112], ["O", 0.8668, 0.0882, 0.801], ["O", 0.9806, 0.1846, 0.7415], ["O", 0.1916, 0.6792, 0.7228], ["O", 0.0437, 0.6909, 0.9549], ["O", 0.5427, 0.2875, 0.9503], ["Al", 0.0527, 0.7815, 0.7079], ["Al", 0.6061, 0.1232, 0.5033], ["Al", 0.758, 0.6917, 0.7066], ["O", 0.2759, 0.9945, 0.6412], ["Al", 0.6232, 0.3991, 0.9202], ["Al", 0.1151, 0.2423, 0.6112], ["O", 0.6422, 0.7035, 0.8261], ["O", 0.5337, 0.4081, 0.5833], ["O", 0.8107, 0.9925, 0.6302], ["O", 0.2154, 0.2684, 0.8925], ["Al", 0.0974, 0.6347, 0.5067], ["N", 0.676, 0.0381, 0.9569], ["Al", 0.3685, 0.8526, 0.9235], ["N", 0.7087, 0.6288, 0.5642], ["O", 0.2129, 0.202, 0.7495], ["O", 0.7579, 0.7671, 0.7564], ["Al", 0.6223, 0.8138, 0.784]]}, "structure_after_r2scan": {"lattice_angstrom": [[10.99, 0.0, 0.0], [0.0, 10.99, 0.0], [0.0, 0.0, 31.364]], "sites_fractional": [["Si", 0.9793, 0.9743, 0.4386], ["Si", 0.2757, 0.2562, 0.441], ["Si", 0.9863, 0.4818, 0.4306], ["Si", 0.2843, 0.789, 0.443], ["Si", 0.4626, 0.9482, 0.4405], ["Si", 0.7864, 0.2714, 0.4414], ["Si", 0.4771, 0.4759, 0.4451], ["Si", 0.7733, 0.7712, 0.442], ["Ge", 0.13, 0.3592, 0.3932], ["Si", 0.3841, 0.1165, 0.3967], ["Ge", 0.1303, 0.8724, 0.3954], ["Si", 0.3792, 0.6297, 0.3993], ["Ge", 0.6263, 0.3717, 0.3988], ["Si", 0.8819, 0.1275, 0.3951], ["Ge", 0.6238, 0.8687, 0.3957], ["Si", 0.8731, 0.63, 0.3934], ["Si", 0.0007, 0.245, 0.3491], ["Ge", 0.2516, 0.004, 0.3505], ["Si", 0.0015, 0.7494, 0.3509], ["Ge", 0.2531, 0.5032, 0.3529], ["Si", 0.5026, 0.2467, 0.3526], ["Ge", 0.7496, 0.0023, 0.3522], ["Si", 0.4999, 0.7447, 0.351], ["Ge", 0.7468, 0.5011, 0.3513], ["Si", 0.1236, 0.1264, 0.3066], ["Si", 0.3764, 0.3736, 0.3066], ["Si", 0.1236, 0.6264, 0.3066], ["Si", 0.3764, 0.8736, 0.3066], ["Si", 0.6236, 0.1264, 0.3066], ["Si", 0.8764, 0.3736, 0.3066], ["Si", 0.6236, 0.6264, 0.3066], ["Si", 0.8764, 0.8736, 0.3066], ["Si", 0.9986, 0.0014, 0.2638], ["Si", 0.2514, 0.2486, 0.2638], ["Si", 0.9986, 0.5014, 0.2638], ["Si", 0.2514, 0.7486, 0.2638], ["Si", 0.4986, 0.0014, 0.2638], ["Si", 0.7514, 0.2486, 0.2638], ["Si", 0.4986, 0.5014, 0.2638], ["Si", 0.7514, 0.7486, 0.2638], ["Ge", 0.1236, 0.3736, 0.22], ["Si", 0.3764, 0.1264, 0.22], ["Ge", 0.1236, 0.8736, 0.22], ["Si", 0.3764, 0.6264, 0.22], ["Ge", 0.6236, 0.3736, 0.22], ["Si", 0.8764, 0.1264, 0.22], ["Ge", 0.6236, 0.8736, 0.22], ["Si", 0.8764, 0.6264, 0.22], ["Si", 0.9986, 0.2486, 0.1752], ["Ge", 0.2514, 0.0014, 0.1752], ["Si", 0.9986, 0.7486, 0.1752], ["Ge", 0.2514, 0.5014, 0.1752], ["Si", 0.4986, 0.2486, 0.1752], ["Ge", 0.7514, 0.0014, 0.1752], ["Si", 0.4986, 0.7486, 0.1752], ["Ge", 0.7514, 0.5014, 0.1752], ["Si", 0.1236, 0.1264, 0.1314], ["Si", 0.3764, 0.3736, 0.1314], ["Si", 0.1236, 0.6264, 0.1314], ["Si", 0.3764, 0.8736, 0.1314], ["Si", 0.6236, 0.1264, 0.1314], ["Si", 0.8764, 0.3736, 0.1314], ["Si", 0.6236, 0.6264, 0.1314], ["Si", 0.8764, 0.8736, 0.1314], ["Si", 0.9999, 0.9989, 0.0896], ["Si", 0.2524, 0.2484, 0.0869], ["Si", 0.9965, 0.5086, 0.0873], ["Si", 0.2466, 0.7495, 0.0879], ["Si", 0.4989, 0.0049, 0.0864], ["Si", 0.7431, 0.2543, 0.091], ["Si", 0.4925, 0.5069, 0.0886], ["Si", 0.749, 0.7507, 0.0886], ["Ge", 0.1166, 0.3736, 0.046], ["Si", 0.3787, 0.1299, 0.039], ["Ge", 0.1152, 0.8676, 0.0432], ["Si", 0.3741, 0.6357, 0.0423], ["Ge", 0.6159, 0.3756, 0.0469], ["Si", 0.8721, 0.1315, 0.0525], ["Ge", 0.623, 0.8727, 0.044], ["Si", 0.8801, 0.6429, 0.0419], ["Si", 0.9933, 0.2395, 0.0072], ["Ge", 0.2626, 0.9763, 0.0003], ["Si", 0.9744, 0.7826, 0.9904], ["Ge", 0.2549, 0.4884, 0.0019], ["Si", 0.4754, 0.287, 0.9982], ["Ge", 0.7615, 0.0062, 0.0054], ["Si", 0.4989, 0.7538, 0.9966], ["Ge", 0.7336, 0.5202, 0.0068], ["Al", 0.8169, 0.1929, 0.5361], ["N", 0.0121, 0.8722, 0.7565], ["Al", 0.3749, 0.2129, 0.7589], ["Al", 0.0444, 0.0212, 0.9481], ["O", 0.0757, 0.1339, 0.9865], ["Al", 0.6402, 0.6398, 0.9344], ["Al", 0.7297, 0.9574, 0.6783], ["O", 0.3567, 0.7606, 0.6673], ["Al", 0.6433, 0.5032, 0.6014], ["Al", 0.306, 0.1218, 0.6694], ["N", 0.9844, 0.6013, 0.7877], ["Al", 0.307, 0.7191, 0.5371], ["Al", 0.7749, 0.7108, 0.8607], ["O", 0.4134, 0.0367, 0.5598], ["Al", 0.1015, 0.2562, 0.7162], ["O", 0.7439, 0.0185, 0.883], ["O", 0.1977, 0.3723, 0.6117], ["O", 0.5981, 0.3248, 0.7048], ["O", 0.7899, 0.0001, 0.7244], ["O", 0.9804, 0.5164, 0.5317], ["Al", 0.9231, 0.0219, 0.7509], ["O", 0.1984, 0.7578, 0.8156], ["O", 0.3682, 0.3731, 0.4485], ["N", 0.5019, 0.1451, 0.8776], ["Al", 0.3395, 0.1806, 0.5329], ["N", 0.8862, 0.3859, 0.4567], ["Al", 0.9427, 0.8988, 0.614], ["O", 0.622, 0.0737, 0.6545], ["Al", 0.4878, 0.0108, 0.8425], ["Al", 0.8857, 0.6263, 0.5619], ["O", 0.5795, 0.6254, 0.6339], ["O", 0.4094, 0.2355, 0.6422], ["O", 0.2606, 0.7348, 0.9056], ["O", 0.1613, 0.1948, 0.6682], ["Al", 0.9292, 0.2309, 0.7953], ["N", 0.9292, 0.6503, 0.699], ["N", 0.2355, 0.1861, 0.4859], ["O", 0.3464, 0.3329, 0.5529], ["O", 0.3696, 0.4101, 0.8743], ["O", 0.2037, 0.511, 0.946], ["Al", 0.5213, 0.4591, 0.7372], ["Al", 0.1626, 0.8903, 0.785], ["Al", 0.5459, 0.5753, 0.8396], ["Al", 0.2184, 0.4281, 0.8966], ["N", 0.1847, 0.1303, 0.5696], ["N", 0.9028, 0.9128, 0.9681], ["Al", 0.3757, 0.3612, 0.6074], ["O", 0.3664, 0.3803, 0.9863], ["Al", 0.7334, 0.4115, 0.6938], ["Al", 0.3717, 0.244, 0.8728], ["O", 0.6227, 0.6445, 0.9926], ["Al", 0.4347, 0.6235, 0.6571], ["Al", 0.9244, 0.3818, 0.5136], ["Al", 0.6772, 0.0224, 0.6033], ["O", 0.3268, 0.2663, 0.8156], ["Al", 0.9469, 0.4781, 0.8443], ["N", 0.7393, 0.4909, 0.949], ["O", 0.2399, 0.5059, 0.7881], ["O", 0.7399, 0.4185, 0.6371], ["O", 0.6623, 0.5464, 0.7162], ["Al", 0.5318, 0.1925, 0.6786], ["O", 0.7299, 0.7658, 0.9118], ["O", 0.9637, 0.2607, 0.6186], ["O", 0.8737, 0.3977, 0.7153], ["Al", 0.9695, 0.5112, 0.7352], ["O", 0.0822, 0.554, 0.4596], ["O", 0.698, 0.7089, 0.4799], ["Al", 0.463, 0.8785, 0.5636], ["Al", 0.1347, 0.6077, 0.813], ["Al", 0.3618, 0.449, 0.818], ["O", 0.9096, 0.3161, 0.9753], ["Al", 0.3414, 0.7472, 0.7242], ["Al", 0.6904, 0.7414, 0.6126], ["O", 0.9967, 0.0927, 0.903], ["O", 0.1793, 0.0142, 0.8162], ["N", 0.5264, 0.5034, 0.4957], ["O", 0.4743, 0.7389, 0.5335], ["O", 0.2773, 0.8902, 0.7431], ["Al", 0.8487, 0.3686, 0.9283], ["O", 0.1469, 0.6456, 0.6314], ["O", 0.9739, 0.2263, 0.5223], ["O", 0.9839, 0.7313, 0.5311], ["O", 0.1134, 0.4211, 0.7204], ["Al", 0.3232, 0.7552, 0.8525], ["O", 0.3588, 0.5182, 0.6256], ["N", 0.118, 0.541, 0.8673], ["Al", 0.2721, 0.9991, 0.5867], ["O", 0.8854, 0.3745, 0.8067], ["N", 0.423, 0.1092, 0.7124], ["Al", 0.2058, 0.5278, 0.6017], ["O", 0.8509, 0.8284, 0.8315], ["Al", 0.4889, 0.375, 0.5302], ["Al", 0.2543, 0.5001, 0.7322], ["Al", 0.1364, 0.6401, 0.917], ["Al", 0.9094, 0.7538, 0.7831], ["O", 0.7256, 0.2824, 0.9041], ["O", 0.6068, 0.8776, 0.5922], ["N", 0.2991, 0.8319, 0.5809], ["O", 0.4991, 0.7342, 0.9425], ["O", 0.4246, 0.0687, 0.7921], ["N", 0.2209, 0.748, 0.4894], ["Al", 0.6041, 0.6409, 0.5173], ["Al", 0.053, 0.2249, 0.8835], ["N", 0.7424, 0.1886, 0.4837], ["Al", 0.9617, 0.8823, 0.5149], ["Al", 0.2235, 0.8083, 0.6353], ["O", 0.8125, 0.3492, 0.556], ["Al", 0.4169, 0.9735, 0.7477], ["O", 0.3943, 0.619, 0.836], ["Al", 0.1921, 0.1636, 0.8056], ["N", 0.8785, 0.8731, 0.4614], ["Al", 0.9851, 0.6645, 0.6417], ["O", 0.6938, 0.1027, 0.5568], ["O", 0.4111, 0.5813, 0.7147], ["O", 0.0638, 0.2291, 0.827], ["Al", 0.8778, 0.3855, 0.6082], ["Al", 0.6406, 0.139, 0.9121], ["O", 0.6294, 0.9469, 0.8116], ["Al", 0.1047, 0.1344, 0.5165], ["N", 0.4164, 0.882, 0.8686], ["O", 0.841, 0.5743, 0.8668], ["O", 0.9383, 0.5355, 0.6097], ["N", 0.0569, 0.8398, 0.6537], ["O", 0.5329, 0.9846, 0.4854], ["O", 0.3792, 0.3701, 0.7382], ["O", 0.9513, 0.9599, 0.5627], ["O", 0.4912, 0.8214, 0.7499], ["O", 0.8659, 0.7498, 0.608], ["O", 0.7038, 0.7957, 0.6709], ["O", 0.3855, 0.8714, 0.9815], ["Al", 0.7656, 0.9224, 0.9279], ["O", 0.9664, 0.361, 0.8908], ["O", 0.1978, 0.9645, 0.9479], ["Al", 0.7778, 0.9792, 0.8317], ["O", 0.2176, 0.5871, 0.5496], ["O", 0.519, 0.4662, 0.7964], ["O", 0.0454, 0.005, 0.4865], ["O", 0.5811, 0.5315, 0.8924], ["O", 0.4943, 0.2229, 0.5111], ["O", 0.8656, 0.08, 0.8019], ["O", 0.9827, 0.175, 0.7431], ["O", 0.1935, 0.6696, 0.7246], ["O", 0.0333, 0.7048, 0.9518], ["O", 0.5419, 0.2817, 0.9514], ["Al", 0.0545, 0.7718, 0.7094], ["Al", 0.6073, 0.1155, 0.5042], ["Al", 0.7598, 0.682, 0.708], ["O", 0.2775, 0.9868, 0.6426], ["Al", 0.6207, 0.3951, 0.9215], ["Al", 0.117, 0.2336, 0.6126], ["O", 0.6396, 0.697, 0.8272], ["O", 0.5361, 0.3992, 0.5846], ["O", 0.8128, 0.9815, 0.6307], ["O", 0.2102, 0.2638, 0.8953], ["Al", 0.0992, 0.6263, 0.5085], ["N", 0.6742, 0.0355, 0.9582], ["Al", 0.3763, 0.8408, 0.9239], ["N", 0.7104, 0.6201, 0.5653], ["O", 0.2139, 0.194, 0.7511], ["O", 0.7577, 0.7569, 0.7577], ["Al", 0.622, 0.8058, 0.7847]]}, "definitions": "The barrier for holes is the channel's valence edge less the insulator's, and that for electrons is the insulator's conduction edge less the channel's. By our own rule, the glass's valence edge passes over one filled level for every 20 anions, which in oxides usually puts it 0.2 to 0.7 eV under the highest, and with nitrogen can put it further. Its conduction edge passes over up to as many empty levels that are spread over fewer than ten atoms.", "notes_on_the_results": {"why_null": "On silicon, melts by this potential put the conduction edges of Al₂O₃, AlN and ZrO₂ 0.9 to 1.7 eV below those from internal photoemission. Si₃Ge wasn't compared, but its faces are mostly silicon, so its barriers are left null too where the cations are mostly Al or mostly Zr."}, "run_times": ["r²SCAN and HSE06 on the channel's crystal in our DFT code (8 atoms): 120 s on 16 vCPUs (Intel Xeon).", "melt, quench and vibrations of the glass with PET-MAD, 6 runs (130 atoms): 1,934 to 3,005 s each on 4 vCPUs (AMD EPYC).", "r²SCAN relaxation of the glass in our DFT code, 6 runs (130 atoms): 76 to 394 s each on 16 vCPUs (AMD EPYC, Intel Xeon).", "levels of the glass in our DFT code, once with HSE06 and twice with dielectric-dependent PBE0, 6 runs (130 atoms): 138 to 437 s each on 16 vCPUs (AMD EPYC, Intel Xeon).", "melt and quench of the insulator on the channel with PET-MAD, 10 runs (249 atoms): 791 to 1,644 s each on 16 vCPUs (AMD EPYC, Intel Xeon).", "r²SCAN relaxation of the stack in our DFT code, 10 runs (249 atoms): 102 to 344 s each on 16 vCPUs (AMD EPYC, Intel Xeon)."]}